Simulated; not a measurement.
{"step": "Ta(CH3)Cl2* → TaCl2* + CH3*", "face": "ε-TaN(10-11)", "about": "Part of a network of reactions for the thermal atomic layer deposition of TaN on itself. The slab was cut from the crystal at rev-vdW-DF2's lattice (a = 5.210, c = 2.913 Å), and is 9.2 Å thick, with its lowest 58% of atoms held and N outermost. In rev-vdW-DF2 it had the lowest surface energy of 12 endings with the film's own formula, of 4 low-index faces that aren't polar, each in its smallest cell. In rev-vdW-DF2's tests of this slab with Cl, CO and an adatom, a finer k-mesh than the energies' moved an energy of adsorption by up to 0.02 eV (0.7%), a wider cell (where the site was the same) by 0.006 eV (0.3%), and more held layers by 0.03 eV (1.1%), where the percentages are of those energies' mean size. Vibrations are taken on a rigid slab, so by the reduced mass the stretch of a bond to one of its N, other than H's, can be a quarter or more too low. The film is taken to be this form of the crystal, though it may grow in another, or be amorphous.", "method": "Plane-wave PAW DFT in our DFT code. rev-vdW-DF2 made the structures and vibrations, from starts that learned potentials proposed, and r²SCAN+rVV10, optB88-vdW and RPBE are single points on those structures. optB88-vdW is close kin to rev-vdW-DF2, so their agreement shows little, and RPBE has no dispersion, so it binds large fragments too weakly. A star marks what is adsorbed. Each fragment is alone in its cell on a clean face, where a film that grows is crowded and rough. Energies are electronic, with no zero-point energy unless they say so. The slab is Ta48N48, with its lowest 56 atoms held, in a cell of 1.12 nm² by 25 Å, with a dipole correction. Its k-mesh is 2×2 shifted for structures and 3×3 shifted for energies, which are extrapolated from a Gaussian smearing of 0.2 eV. Each energy had a search for lower electronic states. rev-vdW-DF2's also tested for a magnet, and the other methods have spin only where it found one. Wavenumbers are with the slab held still, so by the reduced mass the stretch of a bond to one of its atoms is too low, by up to about half where that atom is much the lighter. Reactants and products are each at their lowest found, and apart, from runs that aren't among those timed here. Atoms count as bonded within 1.22 times the sum of their covalent radii plus 0.1 Å, and hollows of different stacking aren't told apart.", "search": "The learned potential PET-MAD began 18 scans and 40 guesses with the bonds half made, and refined the lowest, which it also tried at 24 other places. Another learned potential climbed from 32 copies of the lowest tops. DFT tried 2 of the lowest paths, and a lower one may exist. Moves between sites and conformers are taken to be faster than the step. One calculator jumped between all these structures, which is the likely cause of any warning on its trajectory's energy.", "known_errors": ["Against 15 barriers of small molecules on Ru, Rh, Ir and NiAl, derived from measurements (three are those of functionals that match molecular beams, one of them RPBE), the mean absolute error was 0.41 eV (46% of the mean size) in rev-vdW-DF2, 0.50 (55%) in r²SCAN+rVV10, 0.35 (39%) in optB88-vdW and 0.16 (18%) in RPBE. On average rev-vdW-DF2 put the 7 from the gas 0.56 eV (77%) too low, the 5 splittings on the surface 0.29 eV (31%) too low and the 3 recombinations 0.28 eV (22%) too high. In rev-vdW-DF2, 29 differences between them of over 0.2 eV (0.87 on average) were 58% off, and 86% had the right sign. So rev-vdW-DF2 missed our pass mark (0.2 eV and 25%, with differences under 50% off and 85% right in sign). RPBE met it. Trends between faces are barely tested. No measured case had a halogen, a precursor or a large ligand, or was on Mo or a silicide.", "In all 26 whole reactions that were checked against tabulated enthalpies (of metal halides, carbonyls and RuO₄), all four methods put the way from the gaseous precursor to the film too far uphill, by a mean 1.6 to 1.9 eV a molecule (47% to 57% of the mean size). Their spread doesn't show this error, and how it's shared among the steps is unknown.", "A random 162 steps were searched again on PET-MAD alone, about three times as hard and from another seed. In rev-vdW-DF2 its top was over 0.1 eV lower (about 14% of a typical barrier) in 24, and that much higher in 11. Only 10 of the lower ones were converged saddles that lead to the products, and those were at most 0.5 eV lower.", "As a test of the program alone, VASP made r²SCAN+rVV10 single points on the same structures for 1099 steps of smaller fragments without spin. Its barriers differed from our DFT code's by a mean 0.004 eV (0.6% of their mean size), and by at most 0.03."], "outcome": "The top is a saddle that was converged on DFT's forces, with a negative curvature along its mode. DFT relaxations from its two sides gave the structures before and after it. Those could stop at 0.05 eV/Å, so either may be a shelf and no true minimum.", "top_above_the_reactants_eV": {"rev-vdW-DF2": 0.72, "r²SCAN+rVV10": 0.81, "optB88-vdW": 0.79, "RPBE": 0.99, "range": "0.27 eV, 33% of their mean size (0.09 eV without RPBE)"}, "reaction_energy_eV": {"rev-vdW-DF2": -0.19, "r²SCAN+rVV10": -0.17, "optB88-vdW": -0.19, "RPBE": -0.29, "range": "0.12 eV, 57% of their mean size (0.02 eV without RPBE)", "signs": "agree"}, "rates": {"about": "By transition-state theory, at kT/h over the highest in free energy of the top and the two sides, with no tunnelling, diffusion or count of equivalent paths. Where two fragments meet, a constant is per site, and is to be multiplied by both coverages. The adsorbate's atoms vibrate harmonically on a rigid slab, with imaginary modes and those under 50 cm⁻¹ raised to that, which understates the entropy of what is loosely bound.", "°C": [200, 300, 400], "forward": {"rev-vdW-DF2_zero_point_change_to_the_top_eV": -0.01, "rev-vdW-DF2_prefactor_over_the_top_at_300_°C_per_s": "1.2e+12", "log10_rate_constant_per_s": {"rev-vdW-DF2": [4.5, 5.8, 6.8], "r²SCAN+rVV10": [3.6, 5.1, 6.1], "optB88-vdW": [3.7, 5.2, 6.2], "RPBE": [1.6, 3.5, 4.8], "range": [2.9, 2.3, 2.0], "range_without_RPBE": [0.9, 0.7, 0.7]}}, "backward": {"rev-vdW-DF2_zero_point_change_to_the_top_eV": -0.01, "rev-vdW-DF2_prefactor_over_the_top_at_300_°C_per_s": "6.3e+11", "log10_rate_constant_per_s": {"rev-vdW-DF2": [2.2, 3.9, 5.0], "r²SCAN+rVV10": [1.5, 3.3, 4.5], "optB88-vdW": [1.4, 3.2, 4.5], "RPBE": [-1.7, 0.6, 2.3], "range": [3.9, 3.3, 2.7], "range_without_RPBE": [0.8, 0.7, 0.5]}}}, "in_rev-vdW-DF2": {"apart": {"Ta(CH3)Cl2*": "Ta to 1 N and 3 Ta; C to 1 Ta; H to 1 Ta; Cl to 1 Ta", "TaCl2*": "Ta to 2 N and 4 Ta; Cl to 1 Ta", "CH3*": "C to 1 Ta"}, "along_the_path": {"before": {"eV_against_the_top_on_the_structures_mesh": -0.61, "parting_Ta1–C2_Å": 2.27, "bonded": "Ta to 2 N and 3 Ta; C to 1 Ta; H to 1 Ta; Cl to 2 Ta"}, "top": {"eV_against_the_top_on_the_structures_mesh": 0.0, "parting_Ta1–C2_Å": 2.92, "bonded": "Ta to 2 N and 3 Ta; C to 2 Ta; Cl to 2 Ta"}, "after": {"eV_against_the_top_on_the_structures_mesh": -0.36, "parting_Ta1–C2_Å": 3.58, "bonded": "Ta to 2 N and 4 Ta; C to 2 Ta; H to 1 Ta; Cl to 2 Ta"}}, "at_the_top": {"bonds_to_the_slab_Å": {"Ta1–N(s)": [2.02, 2.15], "Ta1–Ta(s)": [2.77, 2.92, 3.01], "C2–Ta(s)": [2.29, 2.73], "Cl7–Ta(s)": [2.58, 2.67]}, "own_bonds_Å": {"C2–H3": 1.12, "C2–H4": 1.1, "C2–H5": 1.12, "Ta1–Cl6": 2.33, "Ta1–Cl7": 2.75}, "bader_charge_e": -0.31, "bader_charges_e": {"Ta1": 1.49, "C2": -0.54, "H3": -0.04, "H4": 0.04, "H5": 0.02, "Cl6": -0.61, "Cl7": -0.66}, "work_function_eV": {"clean": 4.28, "with_it": 4.7}, "d_band_centre_of_the_bonded_atoms_when_clean_eV": 0.94, "largest_move_of_a_slab_atom_Å": 0.14, "wavenumbers_cm-1": "163i 42 78 111 135 151 163 184 218 227 323 358 408 542 573 1225 1323 1367 2672 2772 2956", "structure_Å": "Ta1 0.00 0.00 1.07; C2 2.71 -1.06 1.16; H3 1.82 -1.43 1.74; H4 3.33 -0.44 1.83; H5 3.26 -2.03 1.10; Cl6 0.25 0.16 3.38; Cl7 -2.35 1.43 1.19; Ta(s) -1.85 0.49 -1.25; Ta(s) 0.12 -2.16 -0.89; N(s) 0.16 1.12 -0.76; Ta(s) 2.24 0.46 -0.49; N(s) -1.39 -1.14 0.14; Ta(s) 3.56 -2.15 -1.20; Ta(s) -3.09 3.21 -0.52"}}, "run_times": ["a search for a fragment's poses with the learned potential PET-MAD (103 atoms): 729 s on 16 vCPUs (AMD EPYC).", "a search for a step's saddles with the learned potential PET-MAD (103 atoms): 881 s on 16 vCPUs (AMD EPYC).", "rev-vdW-DF2 search for a saddle and its ends in our DFT code, with the learned potential PET-MAD choosing the steps (103 atoms): 1,708 s on 16 vCPUs (AMD EPYC).", "rev-vdW-DF2 relaxation of a slab in our DFT code (96 atoms): 72 s on 16 vCPUs (AMD EPYC).", "rev-vdW-DF2 single point on a slab in our DFT code, with a search for lower electronic states, 3 runs (96 to 103 atoms): 51 to 1,098 s each on 16 vCPUs (Intel Xeon).", "r²SCAN+rVV10 single point on a slab in our DFT code, with a search for lower electronic states, 2 runs (96 to 103 atoms): 514 to 952 s each on 16 vCPUs (Intel Xeon).", "optB88-vdW single point on a slab in our DFT code, with a search for lower electronic states, 2 runs (96 to 103 atoms): 78 to 206 s each on 16 vCPUs (AMD EPYC, Intel Xeon).", "RPBE single point on a slab in our DFT code, with a search for lower electronic states, 2 runs (96 to 103 atoms): 76 to 153 s each on 16 vCPUs (AMD EPYC, Intel Xeon).", "searches for saddles and their ends with a learned potential, and not DFT (103 atoms): 32 s on one shared H100.", "rev-vdW-DF2 force constants of an adsorbate by finite differences in our DFT code, 2 runs (103 atoms): 694 to 804 s each on 16 vCPUs (AMD EPYC, Intel Xeon)."]}